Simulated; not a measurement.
{"formula": "Zn4In2Ga5", "space_group": "C2/m", "property": "electric field gradients and quadrupole couplings", "method": {"name": "r²SCAN", "program": "dft", "known_error": "In our tests on 74 crystals, 83 quadrupole couplings of various elements lay typically 10% from the measured ones, and within 25% four times in five, though small ones can be far off."}, "notes": ["The gradients are for atoms at rest. Vzz is the tensor's principal value of largest size. A coupling is the size of eQVzz/h, for the isotope's tabulated quadrupole moment Q (Stone, IAEA, INDC(NDS)-0833, 2021). A site's number counts its element's sites in the structure's order.", "Spin–orbit coupling is left out, which can move the gradients at and beside In. In our tests it moved some heavy elements' by next to nothing, and Bi's in Bi₂Se₃ by over half."], "caution": "Some of these results are doubtful; see the notes after them.", "values": {"sites": {"Zn": {"Vzz_1e21_V_per_m2": 2.35, "asymmetry": 0.56, "isotope": "67Zn", "quadrupole_coupling_size_MHz": 6.94, "highest_NQR_line_MHz": 1.98}, "In": {"Vzz_1e21_V_per_m2": -2.11, "asymmetry": 0.61, "isotope": "115In", "quadrupole_coupling_size_MHz": 39.4, "highest_NQR_line_MHz": 6.36}, "Ga1": {"Vzz_1e21_V_per_m2": 14.3, "asymmetry": 0.41, "Vzz_axis": "at 75° to its shortest bond (to Zn)", "isotope": "69Ga", "quadrupole_coupling_size_MHz": 59.0, "highest_NQR_line_MHz": 30.3}, "Ga2": {"Vzz_1e21_V_per_m2": 3.17, "asymmetry": 0.12, "Vzz_axis": "at 83° to its shortest bond (to Zn)", "isotope": "69Ga", "quadrupole_coupling_size_MHz": 13.1, "highest_NQR_line_MHz": 6.58}}}, "structure": {"cell": {"a": 8.956, "b": 10.105, "c": 6.23, "beta": 132.27}, "sites": [["Zn", "8j", 0.1894, 0.2217, 0.1314], ["In", "4i", 0.2012, 0, 0.7912], ["Ga", "2a", 0, 0, 0], ["Ga", "8j", 0.0644, 0.369, 0.3495]], "relaxed_in": "r²SCAN", "starting_structure": "a calculated one from the Alexandria database"}, "ground_state": {"method": "r²SCAN", "program": "dft", "energy_above_hull_meV_per_atom": 62, "magnetic_order": "none"}, "notes_on_the_results": {"notes": ["At Ga2, a coarser mesh of k-points changes the gradient by 6%.", "By Löwdin's projections, Ga1's p orbital along the axis of Vzz holds 0.49 electrons, and the two across it 0.95 each on average; Ga2's p orbital along the axis of Vzz holds 0.75 electrons, and the two across it 0.80 each on average. These counts move charge from anions to cations, so they compare only between sites with like neighbours, and to about 0.03 electron. In our tests such counts followed large changes of a gradient, but not always those of about 10%.", "At Zn and In, a coarser mesh of k-points may change the gradient by up to a quarter, or by 0.04 × 10²¹ V/m² where it is small.", "The remaining notes are on the crystal's structure and ground state.", "The crystal's relaxation moved far from the starting structure."]}, "run_times": {"this_property": ["r²SCAN single point with electric field gradients, 2 runs (11 atoms): 18 s (432 k-points) and 39 s (10×10×10 k-mesh) on 16 vCPUs (Intel Xeon).", "r²SCAN single point (11 atoms, 432 k-points): 15 s on 16 vCPUs (Intel Xeon).", "Together these used 19 vCPU-minutes."]}}